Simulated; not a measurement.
{"formula": "ScNiIrGa", "space_group": "I-4m2", "property": "electric field gradients and quadrupole couplings", "method": {"name": "r²SCAN", "program": "our DFT code", "known_error": "These runs use's own PAW data, which differ from the ground state's."}, "notes": ["The gradients are for atoms at rest. Vzz is the tensor's principal value of largest size. A coupling is the size of eQVzz/h, for the isotope's tabulated quadrupole moment Q (Stone, IAEA, INDC(NDS)-0833, 2021).", "Spin–orbit coupling is left out, which can move the gradients at and beside Ir. In our tests it moved some heavy elements' by next to nothing, and Bi's in Bi₂Se₃ by over half."], "caution": "Some of these results are doubtful; see the notes after them.", "structure": {"cell": {"a": 4.106, "c": 6.836}, "sites": [["Sc", "2a", 0, 0, 0], ["Ni", "2c", 0, 0.5, 0.25], ["Ir", "2d", 0, 0.5, 0.75], ["Ga", "2b", 0, 0, 0.5]], "relaxed_in": "r²SCAN", "starting_structure": "a calculated one from the Alexandria database"}, "values": {"sites": {"Sc": {"Vzz_1e21_V_per_m2": -0.43, "asymmetry": 0.0, "isotope": "45Sc", "quadrupole_coupling_size_MHz": 2.28, "highest_NQR_line_MHz": 0.488}, "Ni": {"Vzz_1e21_V_per_m2": -1.36, "asymmetry": 0.0, "isotope": "61Ni", "quadrupole_coupling_size_MHz": 5.31, "highest_NQR_line_MHz": 2.66}, "Ir": {"Vzz_1e21_V_per_m2": 6.02, "asymmetry": 0.0, "Vzz_axis": "along c", "isotope": "191Ir", "quadrupole_coupling_size_MHz": 119, "highest_NQR_line_MHz": 59.4}, "Ga": {"Vzz_1e21_V_per_m2": 0.57, "asymmetry": 0.0, "isotope": "69Ga", "quadrupole_coupling_size_MHz": 2.36, "highest_NQR_line_MHz": 1.18}}}, "ground_state": {"method": "r²SCAN", "program": "our DFT code", "energy_above_hull_meV_per_atom": 64, "magnetic_order": "none"}, "notes_on_the_results": {"notes": ["By Löwdin's projections in our DFT code, Ir's d orbitals hold 8.15 electrons, and dxy + dx²−y² − (dxz + dyz)/2 − dz² is 0.00, with z along the axis of Vzz. These counts move charge from anions to cations, so they compare only between sites with like neighbours, and to about 0.03 electron. A positive imbalance makes Vzz more positive, but uneven p orbitals, which aren't counted, often outweigh it.", "The gradient at Ir is less sure than the known error says.", "The gradient at Ni is less sure than the known error says. In our repeats of gradients over 0.3 × 10²¹ V/m² that passed our other checks, our DFT code's and VASP's sizes differed by over a quarter at 17 of 48 sites of Ni, against 4% of the sites of most other elements.", "At Sc, Ni and Ga, a coarser mesh of k-points may change the gradient by up to a quarter, or by 0.04 × 10²¹ V/m² where it is small."]}, "run_times": {"this_property": ["Our DFT code, r²SCAN single point with electric field gradients (4 atoms, 18,000 k-points): 2.6 min on 4 vCPUs (Intel Xeon).", "Our DFT code, r²SCAN single point with electric field gradients on a coarser k-mesh as a check (4 atoms, 6,912 k-points): 54 s on 4 vCPUs (Intel Xeon).", "Our DFT code, r²SCAN single point (4 atoms, 3,888 k-points): 30 s on 4 vCPUs (AMD EPYC).", "Together these used 16 vCPU-minutes."]}}